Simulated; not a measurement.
{"formula": "WC", "space_group": "P-6m2", "property": "relaxed structure and formation energy", "method": {"name": "r²SCAN", "program": "our DFT code", "known_error": "On alloys and other crystals with few anions or none in our tests, it missed measured formation enthalpies by 0.05 eV per atom and volumes by 1.5% on average."}, "notes": ["A learned potential took the relaxation's first steps, and DFT finished it. No distortion of lower symmetry was looked for, except any that an order of spins or orbitals brings, so the crystal may be unstable against one.", "The values with spin–orbit coupling rest on a further run, with no atom moved. All the others leave it out. In our tests on six compounds, our DFT code and VASP differed by 0.01 eV per atom on average in the coupling's effect on the formation energy.", "The hull is built from a list of measured and predicted phases of these elements, in the same method. Most of those were relaxed by a learned potential and then loosely by DFT, which in a few left the potential's cell as it was.", "In our tests the cohesive energies of 22 transition metals missed by 0.4 eV per atom on average, and a compound carries its elements' errors in proportion.", "The states at the Fermi level are averaged over about 0.1 eV.", "The formation energy is relative to bcc W and graphite."], "structure": {"cell": {"a": 2.912, "c": 2.836}, "sites": [["W", "1a", 0, 0, 0], ["C", "1d", "1/3", "2/3", 0.5]], "relaxed_in": "r²SCAN", "before_relaxation": {"source": "a measured one from the Crystallography Open Database", "space_group": "P-6m2", "cell": {"a": 2.906, "c": 2.838}, "sites": [["W", "1a", 0, 0, 0], ["C", "1d", "1/3", "2/3", 0.5]]}}, "values": {"formation_energy_eV_per_atom": -0.177, "energy_above_hull_meV_per_atom": 0, "cohesive_energy_eV_per_atom": 7.97, "band_gap_eV": 0.0, "states_at_fermi_level_per_eV_per_atom": 0.14, "unenhanced_sommerfeld_coefficient_mJ_per_K2_per_mol_of_atoms": 0.32, "density_g_per_cm3": 15.61, "volume_Å3_per_atom": 10.42, "magnetic_order": "none", "formation_energy_with_spin_orbit_eV_per_atom": -0.154, "band_gap_with_spin_orbit_eV": 0.0, "states_at_fermi_level_with_spin_orbit_per_eV_per_atom": 0.13, "dimensions_of_bonding": 3, "is_polar": false, "nearest_neighbours_Å": {"W–C": 2.2}, "neighbours": {"W": "6 C at 2.20 Å and 8 W (2 at 2.84 and 6 at 2.91 Å) [WC₆ trigonal prism]", "C": "6 W at 2.20 Å"}, "lowest_mixture_of_other_formulas": [{"formula": "W2C", "space_group": "Pbcn", "share_of_atoms": 0.75, "formation_energy_eV_per_atom": -0.007, "structure_is_from": "the Materials Project"}, {"formula": "C", "share_of_atoms": 0.25}], "energy_above_that_mixture_meV_per_atom": -172}, "measured": ["Measured at 300 K: a = 2.906 Å and c = 2.838 Å (Litasov et al., Journal of Applied Physics, 2010; COD 1501516). The relaxed volume is 0.3% larger.", "The measured enthalpy of formation is −0.208 eV per atom, at 298 K, by combustion calorimetry, taken here to be of the form with space group P-6m2 (Mah, Report of Investigations 6337, 1963).", "The measured topological class is that of a semimetal whose bands touch, with triple points, by angle-resolved photoemission (quoted by Rao et al., arXiv:1901.03358, 2019).", "The measured bulk modulus is 383.8 GPa, by ultrasonic measurements, on a hot-pressed polycrystal (Amulele et al., Journal of Applied Physics, 2008).", "The measured isotropic shear modulus is 304 GPa, by ultrasonic measurements, on a hot-pressed polycrystal (Amulele et al., Journal of Applied Physics, 2008).", "The measured longitudinal speed of sound is 7.18 km/s, on a sample of 15.43 g/cm³ (Kumar et al., arXiv:2107.03803, 2021).", "The measured transverse speed of sound is 4.4 km/s, on a sample of 15.43 g/cm³ (Kumar et al., arXiv:2107.03803, 2021).", "The measured elastic constants are C₁₁ = 720 GPa, C₁₂ = 254 GPa, C₃₃ = 972 GPa and C₄₄ = 328 GPa, on a single crystal (quoted by Kim et al., International Journal of Refractory Metals & Hard Materials, 2006).", "A measured enthalpy of formation is usually for about 298 K, and from the elements in their standard states. It includes zero-point motion and the heat that the compound and its elements take up from 0 K, which a calculated formation energy leaves out.", "Measured: Sommerfeld coefficient 0.395 mJ/(K²·mol of atoms).", "Measured: band gap 0 eV (a metal, no gap).", "Measured: cohesive energy 376 kcal/mol.", "Measured: density 15.6 g/cm³ (hexagonal).", "Measured: density 15.7 g/cm³ (α, hexagonal, 293 K).", "Measured: density 15.7 g/cm³ (pore-free).", "Measured: formation enthalpy -41 kJ/mol (hexagonal).", "Measured: formation enthalpy -38.07 kJ/mol, or -0.1973 eV/atom (298 K).", "Measured: formation enthalpy -9.67 kcal/mol (α, 298.15 K).", "Measured: volume 10.32 Å³/atom (diffraction).", "Measured: volume 10.38 Å³/atom (300 K, diffraction)."], "notes_on_the_results": {"notes": ["Learned potentials relaxed some other structures of this formula and put them higher, and DFT didn't calculate them. The nearest is in space group Fm-3m, and is estimated to lie about 495 meV per atom higher.", "The relaxed crystal is itself among the listed phases, one from the Materials Project, and the Materials Project or the COD lists a sample in its space group.", "No lower state came from starting with parallel spins.", "Its electrons could fill whole bands, but these overlap the next by at least 1.35 eV."]}, "run_times": {"relaxation_and_ground_state": ["Our DFT code, r²SCAN single point, 4 runs (2 atoms): from 2 s (15×15×15 k-mesh, light settings) to 10 s (15×15×15 k-mesh, spin-polarised, light settings) on 4 vCPUs (Intel Xeon), summing to 21 s.", "Our DFT code, r²SCAN relaxation, 2 runs (2 atoms): 22 s (23×23×23 k-mesh, 4 steps) and 23 s (5,202 k-points, 6 steps) on 4 vCPUs (Intel Xeon).", "Our DFT code, r²SCAN single point with band energies (2 atoms, 14×14×14 k-mesh, bands at 642 k-points): 5 s on 4 vCPUs (Intel Xeon).", "Our DFT code, r²SCAN single point with density of states (2 atoms, 20×20×20 k-mesh): 6 s on 4 vCPUs (Intel Xeon).", "Our DFT code, r²SCAN+SOC single point with density of states (2 atoms, 20×20×20 k-mesh): 26 s on 16 vCPUs (Intel Xeon).", "Together these used 12 vCPU-minutes."]}}